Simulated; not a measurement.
{"title": "On ZnF₂(110), Sn(acac)₂ hands one acac to one Zn atom, and leaves with one of the surface's halogen atoms", "sort": "barrier of a ligand exchange", "process": "A model of a step in thermal atomic layer etching. Materials and reagents are varied systematically, so this pair needn't be a known or workable etch.", "equation": "F* + Sn(acac)₂ → acac* + SnF(acac)", "notation": "A star marks what is bound to the surface. Each gas is the one written molecule, though some would condense or form dimers, as those of Al and Ga do strongly. acac is acetylacetonate.", "surface": "ZnF₂(110). The reacting atom is one of the top Zn atoms, chosen for its low coordination. It starts with 5 F as neighbours, of which no F is terminal. Only paths that hand the ligand to that atom were searched.", "series": [{"series": "On fluorides and fluorinated surfaces, Sn(acac)₂ hands one acac to a metal atom, and leaves with one of the surface's halogen atoms", "what_changes": "the surface", "here": "ZnF₂(110)"}, {"series": "On surfaces of ZnF₂, Sn(acac)₂ hands one acac to a metal atom, and leaves with one of the surface's halogen atoms", "what_changes": "the face or the site", "here": "ZnF₂(110)"}, {"series": "On the (110) face of a rutile difluoride, Sn(acac)₂ hands one acac to a metal atom, and leaves with one of the surface's halogen atoms", "what_changes": "the compound", "here": "ZnF₂"}, {"series": "On ZnF₂(110), a reagent hands one acac to one Zn atom, and leaves with one of the surface's halogen atoms", "what_changes": "the reagent", "here": "Sn(acac)₂"}], "method": {"slab": "The slab was cut from the crystal, at r²SCAN+rVV10's lattice, as a stoichiometric and nonpolar one whose ending the learned potential PET-MAD chose. Both its sides were relaxed in r²SCAN+rVV10 before its lowest atoms were held. For this record DFT relaxed all but the 40 held atoms of the slab's 144 (Zn₄₈F₉₆), in a periodic cell of 13.24 by 14.13 Å at 62° (1.65 nm²) that is 27.5 Å high.", "dft": "Plane-wave PAW DFT, with a cutoff of 570 eV (around which the plane waves fade out), the Γ point alone, Gaussian smearing of 0.02 eV and a dipole correction. Each gas is one molecule in a box, at the same cutoff. Structures were converged on r²SCAN+rVV10's own forces, to 0.03 eV/Å unless a doubt says otherwise, by our optimiser, in which a learned potential only chooses the next point. Each energy is then a single point with a search for lower electronic states, magnetic ones included. The values in HSE06-D3(BJ), rev-vdW-DF2, RPBE and ωB97M-V are such single points on r²SCAN+rVV10's structures, and not those methods' own minima or saddles. RPBE has no dispersion term, so can put a state that dispersion binds, as it does a large adsorbed molecule, far too high.", "search": "Paths were searched with the potential PET-MAD (PET-MAD-S 1.6, learned from r²SCAN without spin), with D3(BJ) added. From 64 choices of reacting atoms it relaxed 321 poses with the bonds half made, tried to climb from 66 of them to saddles, and drove the bonds from 30 other starts, and found 19 paths, repeats included. The choices were of these sorts: Sn goes to a bridging F that isn't bonded to that Zn atom; Sn goes to a bridging F of the same Zn atom. 2 of the lowest paths were then tried in the DFT run that was kept. A path, or another reaction altogether, may exist. Where a path's products lie above its saddle, it was ranked mostly by their energy in the potential.", "warnings": "The optimiser's points go through the program's interface for dynamics, which can warn of a trajectory's energy whenever the search jumps to an unrelated structure. A real change of electronic state at a given structure shows against its single point, and is then listed as a doubt."}, "known_errors": ["This sort missed our check against the temperatures at which chlorosilanes begin to exchange Cl for F on fluoride powders, which tests only an order. Over 14 cases, the path's highest point over the free reagent in r²SCAN+rVV10 put 16 of 22 like pairs (73%) in the measured order, where the mark was 75% and chance gives 50%. No other reagent or sort of surface was tested. Si(CH₃)₄, which doesn't react, lay above SiCl₄ on 5 of the 5 fluorides that have both values, where the mark was 5 of 6. No single step's measured barrier was found.", "A search with twice the effort and another seed led DFT to a highest saddle or a product over 0.1 eV lower in 8 of 28 repeated cases (by up to 1.19 eV), and to another sort of outcome in 3. On bare oxides alone, it found a lower one in 4 of 7. A finer k-mesh changed 14 cases' energies by 0.003 eV on average (0.4% of their mean size), and by at most 0.01.", "Molecules and crystals passed our check of the changes between like cases, against measured or tabulated enthalpies, which include the vibrations that these energies lack. r²SCAN+rVV10's mean errors, with their shares of the enthalpies' mean size, were 0.17 eV (5%) for 19 sublimations of halides, 0.10 eV (9%) for 13 gaseous dimers and adducts, 0.31 eV (33%) for 9 gas reactions that each exchange two to four F for Cl (half of it from InF₃ alone) and 0.33 eV (35%) for 4 reactions that form gaseous acetylacetonates. In the first two groups its values mostly lie above the enthalpies. On r²SCAN+rVV10's structures the four shares were 4, 8, 50 and 52% in HSE06-D3(BJ); 11, 10, 39 and 46% in rev-vdW-DF2; 43, 42, 41 and 53% in RPBE; 4, 5, 35 and 24% in ωB97M-V.", "Energies are electronic ones, extrapolated to no smearing, with no zero-point, thermal or entropy terms and no spin–orbit coupling. They hold for this slab and coverage, and the slab's size wasn't varied for this case.", "No deeper bound state was searched for in this case."], "reacting_bonds": {"where_the_product's_search_began": "Sn goes to a bridging F that isn't bonded to that Zn atom", "bonds_to_form": ["O152–Zn43", "Sn145–F130"], "bonds_to_break": ["Sn145–O146", "Sn145–O152"], "bonds_free_to_break_or_stay": ["F130–Zn22", "F130–Zn24"]}, "outcome": "No path for this step was found, so the barrier is unknown. The search ended thus: “The path has a hump, at which no saddle was found.” The product is the lowest that a separate search with the potential found, relaxed by DFT.", "values": [{"quantity": "barrier", "definition": "No path was found.", "eV": null}, {"quantity": "adsorption energy", "definition": "The energy of the adsorbed complex less that of the reactants apart. It's negative where the gas binds. That state is a chemically bound adduct, with Sn145–F130 formed. Only places near the reacting sites were searched.", "eV": {"r²SCAN+rVV10": -2.31, "HSE06-D3(BJ)": -2.09, "rev-vdW-DF2": -1.87, "RPBE": -0.04, "ωB97M-V": -2.26}, "agreement": "The slab's 4 methods with dispersion agree on the sign, and span 0.44 eV, or 19% of r²SCAN+rVV10's value. RPBE, without dispersion, has the same sign as r²SCAN+rVV10."}, {"quantity": "reaction energy", "definition": "The energy of the products apart less that of the reactants apart. It's negative where the step releases energy.", "eV": {"r²SCAN+rVV10": -0.71, "HSE06-D3(BJ)": -0.69, "rev-vdW-DF2": -0.57, "RPBE": -0.12, "ωB97M-V": -0.69}, "agreement": "The slab's 4 methods with dispersion agree on the sign, and span 0.14 eV, or 20% of r²SCAN+rVV10's value. RPBE, without dispersion, has the same sign as r²SCAN+rVV10."}], "states": {"about": "All of these are r²SCAN+rVV10's, unless a key names another method. An atom's number is its place in the cell, and a bonded neighbour is any atom within about 1.3 times the sum of the covalent radii, which at a saddle can be a mere contact. Energies count from the surface before the step, with any arriving gas far away. A slab's gap and edges are those of the whole thin slab at its k-points, surface states and underside included, so they aren't the material's own. Where a molecule has no bound empty level, its LUMO is a state of its box. The dipole is the whole cell's, and is positive where its positive end is on top.", "in_order": [{"state": "the surface before the step", "is": "a minimum", "lengths_Å": {"F130–Zn22": 1.93, "F130–Zn24": 1.93}, "bonded_neighbours_Å": {"Zn22": "F129 1.93, F130 1.93, F97 2.08, F96 2.09, F98 2.12, F95 2.12", "Zn24": "F131 1.93, F130 1.93, F100 2.08, F99 2.09, F98 2.12, F101 2.12", "Zn43": "F87 1.96, F100 2.00, F97 2.00, F120 2.00, F123 2.00", "F130": "Zn24 1.93, Zn22 1.93"}, "bader_charges_e": {"Zn22": 1.52, "Zn24": 1.52, "Zn43": 1.52, "F130": -0.75}, "gap_eV": {"r²SCAN+rVV10": 3.8, "HSE06-D3(BJ)": 5.56}, "band_edges_from_the_vacuum_eV": {"r²SCAN+rVV10": {"highest_filled": -8.33, "lowest_empty": -4.53}, "HSE06-D3(BJ)": {"highest_filled": -9.63, "lowest_empty": -4.06}}, "dipole_e_Å": -0.01}, {"state": "the arriving gas", "is": "a molecule of SnC₁₀H₁₄O₄", "lengths_Å": {"Sn145–O146": 2.26, "Sn145–O152": 2.15}, "bonded_neighbours_Å": {"Sn145": "O152 2.15, O166 2.15, O146 2.26, O160 2.26", "O146": "C147 1.26, Sn145 2.26", "O152": "C150 1.28, Sn145 2.15"}, "bader_charges_e": {"Sn145": 1.45, "O146": -1.24, "O152": -1.25}, "homo_lumo_gap_eV": {"r²SCAN+rVV10": 3.75, "HSE06-D3(BJ)": 4.62}}, {"state": "the adsorbed complex", "is": "a minimum off the path, the lowest that was found with the gas whole, which may lie at another site", "energy_eV": -2.31, "lengths_Å": {"Sn145–O146": 2.14, "Sn145–O152": 2.23, "O160–Zn44": 1.97, "O166–Zn43": 2.05}, "bonded_neighbours_Å": {"Zn43": "F123 2.02, F100 2.03, F97 2.05, F120 2.07, F87 2.07, O166 2.05", "Zn44": "O160 1.97, F100 2.04, F91 2.05, F123 2.05, F103 2.06, F126 2.08", "Sn145": "O146 2.14, O152 2.23, O166 2.27, F130 2.36", "O146": "C147 1.28, Sn145 2.14", "O152": "C150 1.27, Sn145 2.23", "O160": "C161 1.27, Zn44 1.97", "O166": "C164 1.33, Zn43 2.05, Sn145 2.27"}, "bader_charges_e": {"Zn43": 1.52, "Zn44": 1.53, "Sn145": 1.53, "O146": -1.24, "O152": -1.26, "O160": -1.25, "O166": -1.26, "sum over the atoms from the gas": 0.17}, "gap_eV": {"r²SCAN+rVV10": 2.75, "HSE06-D3(BJ)": 3.68}, "dipole_e_Å": 1.27, "other_bonds_since_the_reactants": "Zn43–O166 and Zn44–O160 formed, and Sn145–O160 parted"}, {"state": "the surface after the step", "is": "a minimum", "lengths_Å": {"O152–Zn43": 1.93}, "bonded_neighbours_Å": {"Zn22": "F129 1.94, F97 2.03, F98 2.08, F95 2.08, F96 2.10, O146 2.03", "Zn24": "F131 1.94, F100 2.03, F98 2.08, F101 2.08, F99 2.10, O146 2.03", "Zn43": "O152 1.93, F87 2.05, F97 2.06, F100 2.07, F120 2.09, F123 2.09", "O146": "C147 1.31, Zn22 2.03, Zn24 2.03", "O152": "C150 1.25, Zn43 1.93"}, "bader_charges_e": {"Zn22": 1.51, "Zn24": 1.51, "Zn43": 1.53, "O146": -1.27, "O152": -1.25}, "gap_eV": {"r²SCAN+rVV10": 2.83, "HSE06-D3(BJ)": 3.82}, "band_edges_from_the_vacuum_eV": {"r²SCAN+rVV10": {"highest_filled": -6.5, "lowest_empty": -3.67}, "HSE06-D3(BJ)": {"highest_filled": -6.99, "lowest_empty": -3.18}}, "dipole_e_Å": 0.77, "other_bonds_since_the_reactants": "Zn22–O146 and Zn24–O146 formed"}, {"state": "the leaving gas", "is": "a molecule of SnC₅H₇O₂F", "lengths_Å": {"Sn145–F130": 1.96}, "bonded_neighbours_Å": {"F130": "Sn145 1.96", "Sn145": "F130 1.96, O160 2.13, O166 2.13"}, "bader_charges_e": {"F130": -0.76, "Sn145": 1.44}, "homo_lumo_gap_eV": {"r²SCAN+rVV10": 3.84, "HSE06-D3(BJ)": 4.66}}]}, "structures": {"about": "Positions in Å of the reacting groups and the atoms that hold them, with the vacuum along +z. The minima and saddles are r²SCAN+rVV10's. The slab is periodic in its plane, so two bonded atoms may be printed a cell apart.", "the surface before the step": "Zn22 13.30 4.68 13.99; Zn24 13.30 7.80 13.99; Zn43 9.98 6.24 13.81; F87 9.83 6.24 11.85; F95 13.40 3.12 12.56; F96 15.39 4.68 14.12; F97 11.22 4.68 13.88; F98 13.40 6.24 12.56; F99 15.39 7.80 14.12; F100 11.22 7.80 13.88; F101 13.40 9.36 12.56; F120 8.77 4.68 14.12; F123 8.77 7.80 14.12; F129 13.21 3.12 15.12; F130 13.21 6.24 15.12; F131 13.21 9.36 15.12", "the surface after the step": "Zn22 13.27 4.65 13.91; Zn24 13.27 7.83 13.91; Zn43 10.09 6.24 13.98; F87 9.88 6.24 11.94; F95 13.44 3.08 12.55; F96 15.36 4.71 14.11; F97 11.26 4.56 13.71; F98 13.41 6.24 12.58; F99 15.36 7.77 14.12; F100 11.26 7.92 13.70; F101 13.44 9.40 12.55; F120 8.75 4.64 14.01; F123 8.75 7.85 13.99; F129 13.26 3.15 15.14; F131 13.26 9.34 15.14; O146 12.95 6.24 15.14; C147 13.10 6.23 16.44; C148 14.51 6.19 16.94; C149 12.05 6.27 17.33; C150 10.65 6.29 17.04; C151 9.71 6.30 18.21; O152 10.12 6.27 15.91; H153 15.05 7.06 16.56; H154 14.99 5.29 16.55; H155 14.56 6.18 18.03; H156 12.31 6.27 18.38; H157 9.36 5.27 18.38; H158 8.83 6.89 17.95; H159 10.17 6.66 19.12"}, "doubts": ["Some of these results are doubtful; see the notes after them."], "notes_on_the_results": {"doubts": ["In the adsorbed complex one of an acac's two O has largely left its centre for a surface metal atom, and values that count from or to this state include that. "]}, "run_times": ["search for a molecule's low forms with the learned potential OrbMol-v2, 2 runs (16 to 29 atoms): 108 to 932 s each on 8 vCPUs (AMD EPYC).", "search for the step's paths with the learned potential PET-MAD and D3(BJ), 2 runs (173 atoms): 6,875 to 9,451 s each on 16 vCPUs (AMD EPYC).", "r²SCAN+rVV10 relaxation, with the learned potential PET-MAD choosing the steps, 13 runs (144 to 173 atoms): 42 to 309 s each on 16 vCPUs (AMD EPYC, Intel Xeon).", "r²SCAN+rVV10 single point, with a search for lower electronic states, 13 runs (144 to 173 atoms): 76 to 209 s each on 16 vCPUs (AMD EPYC, Intel Xeon).", "r²SCAN+rVV10 relaxation of a molecule in the DFT code, with the learned potential PET-MAD choosing the steps, 2 runs (29 atoms): 73 to 370 s each on 16 vCPUs (AMD EPYC).", "r²SCAN+rVV10 single point of a molecule in the DFT code, with a search for lower electronic states, 2 runs (29 atoms): 47 s each on 16 vCPUs (AMD EPYC).", "r²SCAN+rVV10 search for saddles and their ends in the DFT code, with the learned potential PET-MAD choosing the steps, 2 runs (173 atoms): 10,357 to 11,901 s each on 16 vCPUs (AMD EPYC).", "search for the lowest product with the learned potential PET-MAD and D3(BJ) (173 atoms): 1,034 s on 16 vCPUs (AMD EPYC).", "r²SCAN+rVV10 relaxation of a molecule in the DFT code, with the learned potential PET-MAD choosing the steps, 2 runs (16 atoms): 56 to 82 s each on 8 vCPUs (AMD EPYC, Intel Xeon).", "r²SCAN+rVV10 single point of a molecule in the DFT code, with a search for lower electronic states, 3 runs (16 atoms): 51 to 54 s each on 8 vCPUs (AMD EPYC, Intel Xeon).", "rev-vdW-DF2 single point of a molecule in the DFT code, with a search for lower electronic states, 2 runs (29 atoms): 32 to 41 s each on 16 vCPUs (AMD EPYC).", "RPBE single point of a molecule in the DFT code, with a search for lower electronic states, 2 runs (29 atoms): 17 to 22 s each on 16 vCPUs (AMD EPYC, Intel Xeon).", "HSE06-D3(BJ) single point of a molecule in the DFT code, with a search for lower electronic states, 4 runs (16 to 29 atoms): 10 to 19 s each on one H200.", "ωB97M-V single point of a molecule in the DFT code, with a search for lower electronic states, 2 runs (16 to 29 atoms): 19 to 26 s each on one H100.", "rev-vdW-DF2 single point of a molecule in the DFT code, with a search for lower electronic states, 2 runs (16 atoms): 34 to 44 s each on 8 vCPUs (AMD EPYC).", "RPBE single point of a molecule in the DFT code, with a search for lower electronic states, 2 runs (16 atoms): 20 to 27 s each on 8 vCPUs (AMD EPYC).", "rev-vdW-DF2 single point, with a search for lower electronic states, 6 runs (144 to 173 atoms): 45 to 152 s each on 16 vCPUs (AMD EPYC, AMD EPYC 9755, Intel Xeon).", "RPBE single point, with a search for lower electronic states, 6 runs (144 to 173 atoms): 37 to 86 s each on 16 vCPUs (AMD EPYC).", "HSE06-D3(BJ) single point, with a search for lower electronic states, 2 runs (144 to 173 atoms): 18 to 21 s each on one H100.", "ωB97M-V single point, with a search for lower electronic states, 3 runs (144 to 157 atoms): 36 to 52 s each on one H200.", "HSE06-D3(BJ) single point, with a search for lower electronic states, 2 runs (157 to 173 atoms): 706 to 867 s each on 16 vCPUs (Intel Xeon).", "ωB97M-V single point, with a search for lower electronic states (157 atoms): 4,022 s on 16 vCPUs (Intel Xeon).", "r²SCAN+rVV10 force constants by finite differences in the DFT code, 5 runs (29 to 173 atoms): 154 to 965 s each on 16 vCPUs (AMD EPYC, Intel Xeon).", "r²SCAN+rVV10 force constants by finite differences in the DFT code (16 atoms): 93 s on 8 vCPUs (Intel Xeon).", "a run of the DFT code that needed more memory (173 atoms): 1,414 s on 16 vCPUs (Intel Xeon).", "ωB97M-V single point, with a search for lower electronic states (173 atoms): 1,413 s on 32 vCPUs (AMD EPYC 9755).", "ωB97M-V single point, with a search for lower electronic states (173 atoms): 49 s on one H100.", "HSE06-D3(BJ) single point, with a search for lower electronic states, 2 runs (144 to 157 atoms): 18 to 21 s each on one H200.", "search for low forms with the learned potential PET-MAD and D3(BJ) (157 atoms): 2,054 s on 16 vCPUs (AMD EPYC).", "r²SCAN+rVV10 relaxation of a molecule in the DFT code, with the learned potential OrbMol-v2 choosing the steps, 2 runs (16 to 29 atoms): 28 to 823 s each on 16 vCPUs (AMD EPYC).", "ωB97M-V single point of a molecule in the DFT code, with a search for lower electronic states, 2 runs (16 to 29 atoms): 23 to 29 s each on one H200."]}